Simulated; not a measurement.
{"formula": "K2Pd(NO3)4", "space_group": "P2_1/c", "property": "refractive index and optical absorption", "method": {"name": "r²SCAN by independent particles, moved to HSE06's gap, without excitons, local fields, phonons or spin–orbit coupling", "program": "dft", "known_error": "In our tests on 54 crystals with direct gaps over 1.2 eV, it missed the refractive index measured below the gap by 3% on average, while Abbe numbers were about a quarter too high, and absorption near the edge was often only half the measured."}, "notes": ["If this gap lies between the filled and the empty d levels of Pd, excitations within that shell can absorb light far below it.", "The onsets share the error of HSE06's gap. We have no test on such crystals, and in our tests on nine compounds of Pd, Pt or Ir without moments, none an oxide, fluoride or chloride, HSE06 missed the measured gap by 0.3 eV on average, either way.", "Coordinates of k are in the reciprocal axes of the conventional cell.", "The remaining notes are on the crystal's structure and ground state.", "In our tests on compounds of Rh, Ir, Pd, Pt or Au with oxygen or a halogen, the gap in r²SCAN was typically 30 to 50% narrower than HSE06's, which may itself be too wide."], "caution": "Some of these results are doubtful; see the notes after them.", "values": {"refractive_index_at_long_wavelengths": 1.64, "electronic_permittivity": 2.7, "refractive_index_at_589_nm": 1.67, "refractive_index_at_589_nm_by_polarisation": {"along b": 1.55, "at 29° from c": 1.72, "at 39° from a": 1.74}, "birefringence_at_long_wavelengths": 0.173, "birefringence_at_589_nm": 0.194, "abbe_number": 29, "onset_of_direct_absorption_at_1_per_μm_eV": 4.96, "onset_above_band_gap_eV": 0.9, "onset_of_direct_absorption_at_10_per_μm_eV": 5.17, "direct_absorption_at_589_nm_per_μm": 0, "efficiency_of_an_ideal_solar_cell_0.5_μm_thick_by_direct_absorption_percent": 0.0}, "structure": {"cell": {"a": 7.917, "b": 7.527, "c": 9.535, "beta": 99.78}, "sites": [["K", "4e", 0.3495, 0.0672, 0.6677], ["Pd", "2a", 0, 0, 0], ["N", "4e", 0.185, 0.0467, 0.2831], ["N", "4e", 0.3239, 0.6451, 0.4656], ["O", "4e", 0.0906, 0.5715, 0.8106], ["O", "4e", 0.1616, 0.1195, 0.1566], ["O", "4e", 0.2018, 0.5426, 0.402], ["O", "4e", 0.3076, 0.1072, 0.3681], ["O", "4e", 0.3131, 0.7133, 0.5804], ["O", "4e", 0.4463, 0.6656, 0.4024]], "relaxed_in": "r²SCAN", "starting_structure": "a calculated one from the Materials Project"}, "ground_state": {"method": "r²SCAN", "program": "dft", "energy_above_hull_meV_per_atom": 0, "magnetic_order": "none"}, "notes_on_the_results": {"notes": ["Every transition is moved up by 1.70 eV, which makes the least direct gap 4.07 eV, as in HSE06. That is also its band gap, to within 0.02 eV.", "The transition across r²SCAN's least direct gap, at a point near k = (0.37, 0.02, −0.32), is forbidden or nearly so: its Kane energy 2|p|²/m is under 0.01 eV. No transition at that point up to 3.0 eV higher has a mean Kane energy of 1 eV.", "Direct absorption that is under 1 per μm, but can still matter in a thick piece, begins at the least direct gap of 4.07 eV.", "Some polarisation reaches 1 per μm at 4.68 eV, but from 4.73 to 4.93 eV none does, and only at 5.16 eV do they all. The first polarisation lies along a and the last at 24° from a, 23° apart. In between, the strongest absorption falls back to 0.01 per μm, at 4.79 eV.", "Up to 11 eV, the mean ε₂, smoothed by 0.1 eV, has peaks of 3.7 at 5.3 eV, 1.2 at 6.7 eV, 8.1 at 7.6 eV and 0.66 at 9.0 eV.", "A weaker band lies below the main absorption, and the onset at 1 per μm may be either's."]}, "run_times": {"this_property": ["HSE06 single point with band energies (38 atoms, 3×3×3 k-mesh, bands at 9 k-points): 61 s on 32 vCPUs (Intel Xeon).", "r²SCAN single point with independent-particle optics (38 atoms, 36 k-points, 18-point k-mesh for the optics, 256 bands, k·p interpolation between the k-points): 32 s on 16 vCPUs (Intel Xeon).", "r²SCAN single point with independent-particle optics (38 atoms, 36 k-points, 1 k-point for the optics, 65 empty bands): 15 s on 16 vCPUs (AMD EPYC).", "Together these used 45 vCPU-minutes."]}}